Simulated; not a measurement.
{"formula": "CeP2", "space_group": "Cc", "property": "electric field gradients and quadrupole couplings", "method": {"name": "r²SCAN", "program": "dft", "known_error": "In our tests on 74 crystals, none a known magnet or with a U, 83 quadrupole couplings lay typically 10% from the measured ones, but small ones can be far off, and in four salts with nearly degenerate d orbitals Fe's Mössbauer splittings were mostly 1.6 to 3 times too large."}, "notes": ["The gradients are for atoms at rest. Vzz is the tensor's principal value of largest size. A site's number counts its element's sites in the structure's order.", "Spin–orbit coupling is left out, which can move the gradients at and beside Ce. In our tests it moved some heavy elements' by next to nothing, and Bi's in Bi₂Se₃ by over half.", "The gradients are those of the magnetic state, whose order, uneven filling of the orbitals or slight distortion can give a site a gradient or an asymmetry that the structure's symmetry forbids. Where it makes a site's atoms differ, the largest is given.", "The remaining notes are on the crystal's structure and ground state.", "r²SCAN leaves the 4f electron of trivalent Ce at the Fermi level, which can make an insulator a metal. A partly filled 4f shell has several states in r²SCAN, and a calculation can end in one that is up to 0.1 eV per atom above the lowest.", "In our tests on intermetallic compounds and pnictides of trivalent Ce, HSE06 closed so narrow a gap in about half, and widened it in most others. So the gap in r²SCAN can be too wide as well as too narrow, and the crystal may be a metal.", "r²SCAN can choose the wrong magnetic order, or give one to a crystal that really has none."], "caution": "Some of these results are doubtful; see the notes after them.", "structure": {"cell": {"a": 12.41, "b": 13.841, "c": 8.743, "beta": 134.76}, "sites": [["Ce", "4a", 0, 0.0417, 0], ["Ce", "4a", 0.0724, 0.2731, 0.2998], ["Ce", "4a", 0.2776, 0.3084, 0.9049], ["Ce", "4a", 0.395, 0.0388, 0.1986], ["P", "4a", 0.0985, 0.1216, 0.7922], ["P", "4a", 0.1897, 0.3715, 0.1393], ["P", "4a", 0.2095, 0.4667, 0.3726], ["P", "4a", 0.2162, 0.1277, 0.6858], ["P", "4a", 0.2906, 0.1301, 0.3876], ["P", "4a", 0.3624, 0.255, 0.3196], ["P", "4a", 0.3639, 0.3841, 0.6738], ["P", "4a", 0.4633, 0.1323, 0.9738]], "relaxed_in": "r²SCAN", "starting_structure": "a calculated one from the Materials Project"}, "values": {"sites": {"Ce1": {"Vzz_1e21_V_per_m2": null}, "Ce2": {"Vzz_1e21_V_per_m2": null}, "Ce3": {"Vzz_1e21_V_per_m2": null}, "Ce4": {"Vzz_1e21_V_per_m2": null}, "P1": {"Vzz_1e21_V_per_m2": 8.03, "asymmetry": 0.05, "Vzz_axis": "towards a neighbouring P"}, "P2": {"Vzz_1e21_V_per_m2": 8.26, "asymmetry": 0.86, "Vzz_axis": "at 39° to its shortest bond (to P)"}, "P3": {"Vzz_1e21_V_per_m2": -11.2, "asymmetry": 0.93, "Vzz_axis": "at 90° to its shortest bond (to P)"}, "P4": {"Vzz_1e21_V_per_m2": -11.1, "asymmetry": 0.45, "Vzz_axis": "at 87° to its shortest bond (to P)"}, "P5": {"Vzz_1e21_V_per_m2": 9.02, "asymmetry": 0.08, "Vzz_axis": "towards a neighbouring P"}, "P6": {"Vzz_1e21_V_per_m2": -10.9, "asymmetry": 0.49, "Vzz_axis": "at 90° to its shortest bond (to P)"}, "P7": {"Vzz_1e21_V_per_m2": 8.66, "asymmetry": 0.25, "Vzz_axis": "towards a neighbouring P"}, "P8": {"Vzz_1e21_V_per_m2": 8.38, "asymmetry": 0.33, "Vzz_axis": "towards a neighbouring P"}}}, "ground_state": {"method": "r²SCAN", "program": "dft", "energy_above_hull_meV_per_atom": 0, "magnetic_order": "ferromagnetic", "kind_of_order_is_decided_in_this_method": false}, "notes_on_the_results": {"notes": ["In 10²¹ V/m², Vzz comes out as +5.1 (asymmetry 0.90) at Ce1, −2.91 (asymmetry 0.68) at Ce2, +5.1 (asymmetry 0.81) at Ce3 and +5.73 (asymmetry 0.95) at Ce4. That isn't given as a value, since the f shell may be partly filled, and this calculation can't be relied on for which of its orbitals are filled.", "By Löwdin's projections, P3's p orbital along the axis of Vzz holds 1.41 electrons, and the two across it 1.01 each on average; P4's p orbital along the axis of Vzz holds 1.40 electrons, and the two across it 1.01 each on average; P6's p orbital along the axis of Vzz holds 1.42 electrons, and the two across it 1.02 each on average. These counts move charge from anions to cations, so they compare only between sites with like neighbours, and to about 0.03 electron. In our tests such counts followed large changes of a gradient, but not always those of about 10%.", "Where the asymmetry is near 1, Vzz's sign and axis say little.", "The remaining notes are on the crystal's structure and ground state.", "The magnetic order is undecided, since the lowest states are too close to rank with confidence."]}, "run_times": {"this_property": ["r²SCAN single point with electric field gradients, with its SCF unconverged (24 atoms, 392 k-points, spin-polarised): 35 min on 16 vCPUs (AMD EPYC).", "r²SCAN single point with electric field gradients (24 atoms, 392 k-points, spin-polarised): 33 min on 32 vCPUs (AMD EPYC).", "r²SCAN single point with electric field gradients (24 atoms, 180 k-points, spin-polarised): 27 min on 16 vCPUs (AMD EPYC).", "r²SCAN single point (24 atoms, 180 k-points, spin-polarised): 26 min on 16 vCPUs (AMD EPYC).", "Together these used 41 vCPU-hours."]}}